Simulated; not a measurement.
{"formula": "Sr2Ag5Ga5", "space_group": "Pmmm", "property": "plasma frequency and Fermi velocity", "method": {"name": "r²SCAN", "program": "The DFT code and BoltzTraP2 26.3.1", "known_error": "In our tests on 28 metals, its plasma frequencies missed the measured ones by 13% in the median and were mostly too high, most of all in the magnets Fe and FeSn, at 1.7 and 2.6 times the measured."}, "notes": ["BoltzTraP2 interpolated the bands from 6970 irreducible k-points. The sums over the Fermi surface are at 300 K, without spin–orbit coupling. The plasma frequency is Drude's, unscreened. All electrons are taken to have one mean free path λ, which isn't calculated. Correlations that make electrons heavier are left out."], "structure": {"cell": {"a": 4.477, "b": 5.525, "c": 9.847}, "sites": [["Sr", "1a", 0, 0, 0], ["Sr", "1g", 0, 0.5, 0.5], ["Ag", "1d", 0.5, 0, 0.5], ["Ag", "2q", 0, 0, 0.3206], ["Ag", "2r", 0, 0.5, 0.1656], ["Ga", "1f", 0.5, 0.5, 0], ["Ga", "4v", 0.5, 0.2522, 0.2527]], "relaxed_in": "r²SCAN", "starting_structure": "a calculated one from the Alexandria database"}, "values": {"plasma_frequency_eV": 5.53, "rms_fermi_velocity_1e5_m_per_s": 8.17, "resistivity_times_mean_free_path_1e-16_ohm_m2": 14.2, "lowest_plasma_frequency_eV": 4.8, "highest_plasma_frequency_eV": 6.04, "resistivity_times_mean_free_path_along_best_axis_1e-16_ohm_m2": 12.6, "resistivity_times_mean_free_path_along_worst_axis_1e-16_ohm_m2": 17.3}, "ground_state": {"method": "r²SCAN", "program": "dft", "energy_above_hull_meV_per_atom": 51, "magnetic_order": "none"}, "notes_on_the_results": {"notes": ["The plasma frequency is 6.04 eV along a, 5.68 along b and 4.80 along c, with a root mean square of 5.53. On their own k-mesh, these sums have 0.36 states per eV and atom at the Fermi level.", "The resistivity times λ is 12.6 × 10⁻¹⁶ Ω m² along a, 13.5 along b and 17.3 along c, with a harmonic mean of 14.2."]}, "run_times": {"this_property": ["r²SCAN single point with band energies, 19 runs (12 atoms, 180 k-points): from 12 s (bands at 162 k-points) to 44 s (bands at 995 k-points) on 16 vCPUs, summing to 9.5 min.", "BoltzTraP2, band interpolation and Boltzmann transport, 5 runs (12 atoms, 8 bands): from 10 s (69 irreducible k-points) to 40 s (2,520 irreducible k-points) on 4 vCPUs (Intel Xeon), summing to 91 s.", "BoltzTraP2, band interpolation and Boltzmann transport (12 atoms, 8 bands, 6,970 irreducible k-points): 2.9 min on 32 vCPUs (AMD EPYC).", "Together these used 4.2 vCPU-hours."]}}